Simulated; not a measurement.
{"title": "PH₃(g) → PH₂* + H*, at an adatom and the nearest rest atom (bare Si and bare Si) on Si(111)-2×2 with adatoms", "sort": "dissociative adsorption", "process": "epitaxy on Si from the vapour, or its doping, pretreatment or contamination", "equation": "PH₃(g) → PH₂* + H*", "surface": "Si(111)-2×2 with adatoms: one adatom over a second-layer atom (the T4 site) and one rest atom in each 2×2 unit, as a model of the clean face's larger reconstruction. It is clean. The site is an adatom and the nearest rest atom (Si and Si), which are bare. In the equation, * marks a group on the surface.", "molecules": ["phosphine"], "series": [{"series": "dissociative adsorption, as the face changes (reaction: PH₃(g) → PH₂* + H*; crystal: Si; cover of the other sites: none)", "what_changes": "the face", "here": "(111)-2×2 with adatoms, at an adatom and the nearest rest atom (bare Si and bare Si)"}, {"series": "dissociative adsorption, as the reaction changes (crystal: Si; face: (111)-2×2 with adatoms; cover of the other sites: none; at an adatom and the nearest rest atom (bare Si and bare Si))", "what_changes": "the reaction", "here": "PH₃(g) → PH₂* + H*"}, {"series": "dissociative adsorption, as the crystal changes (reaction: PH₃(g) → PH₂* + H*; face: (111)-2×2 with adatoms; cover of the other sites: none; site: an adatom and the nearest rest atom)", "what_changes": "the crystal", "here": "Si, at an adatom and the nearest rest atom (bare Si and bare Si)"}], "method": {"slab": "The slab has 8 atomic layers, and was built at the bulk's r²SCAN+rVV10 lattice constants. Its lowest two layers are held, as is the underside's ending of H. The top's reconstruction and cover were chosen, and weren't tested against others. For this record DFT relaxed all but the 36 held atoms of the slab's 111 (Si₉₉H₁₂), in a periodic cell of 13.31 by 13.31 Å at 60° (1.54 nm²) that is 30 Å high.", "dft": "Plane-wave PAW DFT in our DFT code, with a cutoff of 510 eV (around which the plane waves fade out), a 2×2 mesh of k-points shifted from Γ by 0.5 and 0.5 of a step, Gaussian smearing of 0.02 eV and a dipole correction. Each gas is one molecule in a box, at the same cutoff. Structures were converged on r²SCAN+rVV10's own forces, to 0.03 eV/Å unless a doubt says otherwise, by our optimiser, in which a learned potential only chooses the next point. Each energy is then a single point with a search for lower electronic states, magnetic ones included. The values in HSE06-D3(BJ), rev-vdW-DF2 and RPBE are such single points on r²SCAN+rVV10's structures, and not those methods' own minima or saddles. RPBE has no dispersion term, so can put a state that dispersion binds, as it does a large adsorbed molecule, far too high.", "search": "Paths were searched with the potential PET-MAD (PET-MAD-S 1.6, learned from r²SCAN without spin), with D3(BJ) added. From 4 choices of reacting atoms it relaxed 100 poses with the bonds half made, tried to climb from 10 of them to saddles, and drove the bonds from 10 other starts, and found 20 paths, repeats included. The choices were of these sorts: PH₂ goes to the Si adatom and H to the Si rest atom; PH₂ goes to the Si rest atom and H to the Si adatom. 2 of the lowest paths were then tried in DFT. The record gives one that runs downhill from the gas if there is one, and otherwise the lowest, preferring those without side reactions. Each saddle has a negative curvature in DFT, and was followed down on both sides. A lower path, or another reaction altogether, may exist. Any barrier between the gas and the path's start wasn't searched for in DFT.", "zero_point_terms": "They are harmonic, from the vibrations of 13 atoms at and around the reacting bonds, with all the others held. Each is for r²SCAN+rVV10's own states, and needn't suit a method whose value is between others.", "warnings": "The optimiser's points go through the program's interface for dynamics, which can warn of a trajectory's energy whenever the search jumps to an unrelated structure. A real change of electronic state at a given structure shows against its single point, and is then listed as a doubt."}, "known_errors": ["This sort of step missed our check against measurements. Against 3 measured activation energies of hydrides' and HCl's sticking on Si(001) and Ge(001), with zero-point terms added and the lowest of our mechanisms for each, r²SCAN+rVV10 was off by 0.33 eV on average (98% of their mean size), and too low in each. On the same structures the error was 0.26 eV (77%) in HSE06-D3(BJ), 0.21 eV (62%) in rev-vdW-DF2, 0.19 eV (57%) in RPBE. An apparent activation energy of sticking is only a rough measure of the saddle's energy from the gas.", "In 94 random steps of this kind, a second search with two to four times the tries found a path more than 0.1 eV lower, or one with no barrier, in 6, where barriers averaged 1.0 eV. Six slower ones hadn't ended, and neither search can find a mechanism that wasn't among its routes.", "On our structures, mostly of non-metals, VASP's single points repeated 133 of r²SCAN+rVV10's barriers to 0.008 eV on average (1% of their mean size), and 159 reaction energies to 0.012 eV (1%). A finer k-mesh moved such values by under 0.01 eV on average (under 1%), and by 0.17 eV at most.", "Energies are electronic ones, extrapolated to no smearing, with no zero-point, thermal or entropy terms and no spin–orbit coupling. They hold for this slab and coverage, and the slab's size wasn't varied for this case."], "doubts": ["Some of these results are doubtful; see the notes after them."], "reacting_bonds": {"site_and_mechanism": "PH₂ goes to the Si rest atom and H to the Si adatom", "bonds_to_form": ["P112–Si3", "H113–Si110"], "bonds_to_break": ["P112–H113"]}, "outcome": "One saddle was found on the path.", "values": [{"quantity": "barrier", "definition": "The energy of the saddle less that of the path's start.", "eV": {"r²SCAN+rVV10": 0.22, "HSE06-D3(BJ)": 0.26, "rev-vdW-DF2": 0.09, "RPBE": 0.12}, "agreement": "The slab's 3 methods with dispersion span 0.17 eV, or 77% of r²SCAN+rVV10's value.", "zero_point_term_to_add_eV": {"r²SCAN+rVV10": -0.05}}, {"quantity": "saddle's energy from the gas", "definition": "The energy of the saddle less that of the reactants apart. It's negative where the saddle lies below the gas's level.", "eV": {"r²SCAN+rVV10": -0.38, "HSE06-D3(BJ)": -0.58, "rev-vdW-DF2": -0.31, "RPBE": 0.14}, "agreement": "The slab's 3 methods with dispersion agree on the sign, and span 0.27 eV, or 71% of r²SCAN+rVV10's value. RPBE, without dispersion, has the opposite sign to r²SCAN+rVV10.", "zero_point_term_to_add_eV": {"r²SCAN+rVV10": 0.05}}, {"quantity": "reverse barrier", "definition": "The energy of the saddle less that of the path's end.", "eV": {"r²SCAN+rVV10": 1.64, "HSE06-D3(BJ)": 1.64, "rev-vdW-DF2": 1.5, "RPBE": 1.57}, "agreement": "The slab's 3 methods with dispersion span 0.14 eV, or 9% of r²SCAN+rVV10's value.", "zero_point_term_to_add_eV": {"r²SCAN+rVV10": -0.02}}, {"quantity": "adsorption energy", "definition": "The energy of the path's start less that of the reactants apart. It's negative where the gas binds. In that state Si3–P112 formed already, though none of the step's bonds has parted. Only places near the reacting sites were searched.", "eV": {"r²SCAN+rVV10": -0.61, "HSE06-D3(BJ)": -0.84, "rev-vdW-DF2": -0.39, "RPBE": 0.02}, "agreement": "The slab's 3 methods with dispersion agree on the sign, and span 0.45 eV, or 74% of r²SCAN+rVV10's value.", "zero_point_term_to_add_eV": {"r²SCAN+rVV10": 0.1}}, {"quantity": "reaction energy", "definition": "The energy of the path's end less that of the reactants apart. It's negative where the step releases energy. The product is the minimum in which this path ends, and may not be the lowest.", "eV": {"r²SCAN+rVV10": -2.03, "HSE06-D3(BJ)": -2.22, "rev-vdW-DF2": -1.81, "RPBE": -1.43}, "agreement": "The slab's 3 methods with dispersion agree on the sign, and span 0.41 eV, or 20% of r²SCAN+rVV10's value. RPBE, without dispersion, has the same sign as r²SCAN+rVV10.", "zero_point_term_to_add_eV": {"r²SCAN+rVV10": 0.06}}], "rate_constants": {"about": "log₁₀ of rates in s⁻¹ over one saddle at one site, by harmonic transition-state theory. Each takes its method's energies, and r²SCAN+rVV10's quantum vibrations of the atoms that the zero-point terms cover, with those under 50 cm⁻¹ raised to that. The spread is that of the methods with dispersion. It isn't the whole error, since tunnelling, other paths, anharmonic motion and the other atoms' entropy are left out. None is given where a barrier is too low for the theory, or from a molecule that the method binds by under 3kT. They haven't been checked against measurements, and aren't rates of growth or etching.", "tables": [{"of": "From the gas over the saddle. It's for a free site and an ideal gas at 1 Torr, and holds while adsorbed molecules mostly desorb again. None is given where they would mostly fill the site.", "rates": [{"celsius": 400, "log10_per_second": {"r²SCAN+rVV10": 4.1, "HSE06-D3(BJ)": null, "rev-vdW-DF2": 3.5, "RPBE": 0.2}}, {"celsius": 600, "log10_per_second": {"r²SCAN+rVV10": 3.6, "HSE06-D3(BJ)": 4.7, "rev-vdW-DF2": 3.2, "RPBE": 0.6}, "spread_in_decades": 1.5}, {"celsius": 800, "log10_per_second": {"r²SCAN+rVV10": 3.3, "HSE06-D3(BJ)": 4.3, "rev-vdW-DF2": 3.0, "RPBE": 0.9}, "spread_in_decades": 1.3}, {"celsius": 1000, "log10_per_second": {"r²SCAN+rVV10": 3.2, "HSE06-D3(BJ)": 4.0, "rev-vdW-DF2": 2.9, "RPBE": 1.1}, "spread_in_decades": 1.1}]}, {"of": "From the path's start over the saddle. The molecule can desorb instead, so this doesn't rank gases by how readily they react.", "rates": [{"celsius": 400, "log10_per_second": {"r²SCAN+rVV10": 10.5, "HSE06-D3(BJ)": 10.2, "rev-vdW-DF2": 11.5, "RPBE": null}, "spread_in_decades": 1.3}, {"celsius": 600, "log10_per_second": {"r²SCAN+rVV10": 10.8, "HSE06-D3(BJ)": 10.6, "rev-vdW-DF2": 11.6, "RPBE": null}, "spread_in_decades": 1.0}, {"celsius": 800, "log10_per_second": {"r²SCAN+rVV10": 11.0, "HSE06-D3(BJ)": 10.8, "rev-vdW-DF2": 11.6, "RPBE": null}, "spread_in_decades": 0.8}, {"celsius": 1000, "log10_per_second": {"r²SCAN+rVV10": 11.1, "HSE06-D3(BJ)": 11.0, "rev-vdW-DF2": null, "RPBE": null}}]}, {"of": "Backwards from the path's end over the saddle.", "rates": [{"celsius": 400, "log10_per_second": {"r²SCAN+rVV10": 0.3, "HSE06-D3(BJ)": 0.3, "rev-vdW-DF2": 1.3, "RPBE": 0.8}, "spread_in_decades": 1.0}, {"celsius": 600, "log10_per_second": {"r²SCAN+rVV10": 3.1, "HSE06-D3(BJ)": 3.1, "rev-vdW-DF2": 3.9, "RPBE": 3.5}, "spread_in_decades": 0.8}, {"celsius": 800, "log10_per_second": {"r²SCAN+rVV10": 4.8, "HSE06-D3(BJ)": 4.8, "rev-vdW-DF2": 5.5, "RPBE": 5.2}, "spread_in_decades": 0.7}, {"celsius": 1000, "log10_per_second": {"r²SCAN+rVV10": 6.0, "HSE06-D3(BJ)": 6.0, "rev-vdW-DF2": 6.6, "RPBE": 6.3}, "spread_in_decades": 0.6}]}]}, "notes": ["HSE06-D3(BJ)'s values are less sure, since the program warned of the path's start (dispersion reference change)."], "states": {"about": "All of these are r²SCAN+rVV10's, unless a key names another method. An atom's number is its place in the cell, and a bonded neighbour is any atom within about 1.3 times the sum of the covalent radii, which at a saddle can be a mere contact. Energies count from the surface before the step, with any arriving gas far away. An imaginary wavenumber is from DFT's curvature along a direction that the optimiser's model gave, so its size is a lower limit. Stiff vibrations are the harmonic ones above 1300 cm⁻¹, of the atoms around the reacting bonds alone. Bader's charges are left out where their basins were doubtful, and on a slab with covalent bonds between like atoms, where their signs can mislead. Löwdin's are on another scale, and are too positive by the electrons that their orbitals miss, as their mean shows. Atoms' moments are Hirshfeld's. A slab's gap and edges are those of the whole thin slab at its k-points, surface states and underside included, so they aren't the material's own. Those points omit Γ, so they can overstate even the slab's gap, and serve only to compare states. Where a molecule has no bound empty level, its LUMO is a state of its box. The dipole is the whole cell's, and is positive where its positive end is on top.", "in_order": [{"state": "the surface before the step", "is": "a minimum", "bonded_neighbours_Å": {"Si3": "Si15 2.35, Si17 2.35, Si14 2.35", "Si110": "Si16 2.40, Si2 2.46, Si4 2.47, Si6 2.47"}, "loewdin_charges_e": {"Si3": -0.18, "Si110": 0.15, "mean of all atoms": 0.04}, "gap_eV": {"r²SCAN+rVV10": 0.8, "HSE06-D3(BJ)": 1.12}, "band_edges_from_the_vacuum_eV": {"r²SCAN+rVV10": {"highest_filled": -5.12, "lowest_empty": -4.32}, "HSE06-D3(BJ)": {"highest_filled": -5.25, "lowest_empty": -4.12}}, "dipole_e_Å": -0.23}, {"state": "the arriving gas", "is": "a molecule of PH₃", "lengths_Å": {"P112–H113": 1.42}, "stiff_vibrations_per_cm": [2395, 2403, 2405], "bonded_neighbours_Å": {"P112": "H113 1.42, H114 1.42, H115 1.42", "H113": "P112 1.42"}, "loewdin_charges_e": {"P112": 0.06, "H113": 0.04, "mean of all atoms": 0.05}, "homo_lumo_gap_eV": {"r²SCAN+rVV10": 6.77, "HSE06-D3(BJ)": 6.92}}, {"state": "the path's start", "is": "a minimum", "energy_eV": -0.61, "lengths_Å": {"P112–Si3": 2.28, "H113–Si110": 3.32, "P112–H113": 1.41}, "stiff_vibrations_per_cm": [2418, 2440, 2457], "bonded_neighbours_Å": {"Si3": "P112 2.28, Si15 2.34, Si14 2.34, Si17 2.34", "Si110": "Si2 2.51, Si6 2.51, Si4 2.51, Si16 2.59", "P112": "H114 1.41, H115 1.41, H113 1.41, Si3 2.28", "H113": "P112 1.41"}, "loewdin_charges_e": {"Si3": 0.12, "Si110": 0.01, "P112": 0.48, "H113": 0.08, "mean of all atoms": 0.04}, "moments_muB": {"cell": 0.0, "Si110": -0.33, "Si111": 0.33}, "gap_eV": {"r²SCAN+rVV10": 0.27, "HSE06-D3(BJ)": 0.53}, "dipole_e_Å": 0.25}, {"state": "the saddle", "is": "a saddle", "energy_eV": -0.38, "lengths_Å": {"P112–Si3": 2.31, "H113–Si110": 2.22, "P112–H113": 1.49}, "angles_deg": {"H113–P112–Si3": 119, "P112–H113–Si110": 147}, "imaginary_wavenumber_per_cm": 78, "stiff_vibrations_per_cm": [1510, 2438, 2456], "bonded_neighbours_Å": {"Si3": "P112 2.31, Si14 2.33, Si17 2.33, Si15 2.35", "Si110": "Si2 2.54, Si6 2.54, Si4 2.59, Si16 2.76", "P112": "H115 1.41, H114 1.41, H113 1.49, Si3 2.31", "H113": "P112 1.49"}, "loewdin_charges_e": {"Si3": 0.12, "Si110": -0.06, "P112": 0.41, "H113": 0.04, "mean of all atoms": 0.04}, "gap_eV": {"r²SCAN+rVV10": 0.22, "HSE06-D3(BJ)": 0.43}, "dipole_e_Å": 0.14}, {"state": "the path's end", "is": "a minimum", "energy_eV": -2.03, "lengths_Å": {"P112–Si3": 2.27, "H113–Si110": 1.5, "P112–H113": 4.29}, "stiff_vibrations_per_cm": [2131, 2354, 2363], "bonded_neighbours_Å": {"Si3": "P112 2.27, Si15 2.34, Si14 2.34, Si17 2.34", "Si110": "H113 1.50, Si2 2.45, Si6 2.45, Si4 2.46, Si16 2.68", "P112": "H115 1.42, H114 1.42, Si3 2.27", "H113": "Si110 1.50"}, "loewdin_charges_e": {"Si3": 0.15, "Si110": 0.25, "P112": -0.01, "H113": -0.05, "mean of all atoms": 0.04}, "gap_eV": {"r²SCAN+rVV10": 0.7, "HSE06-D3(BJ)": 1.01}, "dipole_e_Å": -0.14}]}, "structures": {"about": "Positions in Å of the reacting groups and the atoms that hold them, with the vacuum along +z. The slab is periodic in its plane, so two bonded atoms may be printed a cell apart. The minima and saddles are r²SCAN+rVV10's.", "the path's start": "Si2 9.00 0.11 17.65; Si3 5.55 1.93 17.49; Si4 12.05 1.93 17.64; Si6 8.99 3.72 17.64; Si14 6.71 -0.04 16.98; Si15 3.27 1.94 16.99; Si16 10.00 1.92 16.49; Si17 6.69 3.91 16.98; Si110 9.99 1.92 19.08; P112 5.61 2.01 19.77; H113 6.91 2.04 20.31; H114 5.00 0.95 20.45; H115 5.00 3.15 20.33", "the saddle": "Si2 8.99 0.14 17.66; Si3 5.61 1.92 17.60; Si4 11.98 1.92 17.73; Si6 8.99 3.70 17.66; Si14 6.72 -0.03 16.95; Si15 3.33 1.92 17.06; Si16 9.98 1.92 16.49; Si17 6.72 3.87 16.95; Si110 9.87 1.92 19.24; P112 6.34 1.92 19.79; H113 7.81 1.92 20.08; H114 5.86 0.84 20.55; H115 5.86 3.02 20.54", "the path's end": "Si2 9.01 0.18 17.65; Si3 5.55 1.92 17.77; Si4 11.99 1.92 17.65; Si6 9.01 3.67 17.65; Si14 6.69 0.02 17.02; Si15 3.34 1.92 17.01; Si16 9.99 1.92 16.39; Si17 6.69 3.82 17.02; Si110 9.98 1.92 19.07; P112 5.71 1.92 20.04; H113 9.97 1.92 20.57; H114 4.76 0.88 20.21; H115 4.75 2.95 20.21"}, "notes_on_the_results": {"doubts": ["In the path's start the surface's own atoms have moments of 1.6 μB in all, which the surface before the step lacks. The values include that change.", "A lower electronic state turned up at the path's start, and was relaxed there. The path itself was followed in a higher one."]}, "run_times": ["relaxations with the learned potential PET-MAD and D3(BJ) (111 atoms): 31 s on 8 vCPUs (AMD EPYC).", "search for the step's paths with the learned potential PET-MAD and D3(BJ) (115 atoms): 2,247 s on 16 vCPUs (AMD EPYC).", "r²SCAN+rVV10 relaxation in our DFT code, with the learned potential PET-MAD choosing the steps, 7 runs (111 to 115 atoms): 46 to 456 s each on 16 vCPUs (AMD EPYC, Intel Xeon).", "r²SCAN+rVV10 single point in our DFT code, with a search for lower electronic states, 10 runs (111 to 115 atoms): 126 to 625 s each on 16 vCPUs (AMD EPYC, Intel Xeon).", "r²SCAN+rVV10 relaxation of a molecule in our DFT code, with the learned potential PET-MAD choosing the steps, 2 runs (4 atoms): 12 to 22 s each on 8 vCPUs (AMD EPYC).", "r²SCAN+rVV10 single point of a molecule in our DFT code, with a search for lower electronic states (4 atoms): 16 s on 8 vCPUs (AMD EPYC).", "r²SCAN+rVV10 search for saddles and their ends in our DFT code, with the learned potential PET-MAD choosing the steps (115 atoms): 1,271 s on 16 vCPUs (AMD EPYC).", "rev-vdW-DF2 single point of a molecule in our DFT code, with a search for lower electronic states (4 atoms): 9 s on 8 vCPUs (AMD EPYC).", "RPBE single point of a molecule in our DFT code, with a search for lower electronic states (4 atoms): 6 s on 8 vCPUs (AMD EPYC).", "HSE06-D3(BJ) single point of a molecule in our DFT code, with a search for lower electronic states (4 atoms): 10 s on 8 vCPUs (AMD EPYC).", "rev-vdW-DF2 single point in our DFT code, with a search for lower electronic states (111 atoms): 88 s on 16 vCPUs (AMD EPYC).", "RPBE single point in our DFT code, with a search for lower electronic states (111 atoms): 73 s on 16 vCPUs (AMD EPYC).", "HSE06-D3(BJ) single point in our DFT code, with a search for lower electronic states (111 atoms): 20 s on one H200.", "rev-vdW-DF2 single points on 3 structures in our DFT code, with a search for lower electronic states (115 atoms): 481 s on 16 vCPUs (AMD EPYC).", "RPBE single points on 3 structures in our DFT code, with a search for lower electronic states (115 atoms): 394 s on 16 vCPUs (Intel Xeon).", "HSE06-D3(BJ) single points on 3 structures in our DFT code, with a search for lower electronic states (115 atoms): 58 s on one H200.", "r²SCAN+rVV10 force constants by finite differences in our DFT code, 4 runs (111 to 115 atoms): 598 to 4,018 s each on 16 vCPUs (AMD EPYC).", "r²SCAN+rVV10 force constants by finite differences in our DFT code (4 atoms): 36 s on 8 vCPUs (AMD EPYC)."]}